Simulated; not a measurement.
{"formula": "CdSn2F6·6H2O", "space_group": "P-1", "property": "band gap", "method": {"name": "HSE06, without phonons or spin–orbit coupling, but for the values that name the coupling", "program": "dft", "known_error": "In our tests on crystals of molecules or rare-gas atoms, HSE06's gap was 2 to 4.6 eV narrower than our G₀W₀'s and 3.8 narrower than one measured band gap, though 0.3 above one edge of absorption."}, "notes": ["HSE06's band edges were sought on its k-mesh, at points where the ground state's bands lie at or near their edges, and where its own levels pointed to a narrower gap. So a place that symmetry doesn't fix is usually taken from those bands, and is only rough.", "The change that spin–orbit coupling makes to the gap is from HSE06 made self-consistent with it.", "Coordinates of k are in the reciprocal axes of the conventional cell."], "values": {"band_gap_eV": 5.31, "gap_type": "indirect, but nearly direct", "valence_top_at": "near k = (0.14, 0.01, −0.22)", "conduction_bottom_at": "zone-boundary point k = (0, 0, 0.5)", "least_direct_gap_eV": 5.33, "least_direct_gap_at": "zone-boundary point k = (0, 0, 0.5)", "band_gap_with_spin_orbit_eV": 5.3, "least_direct_gap_with_spin_orbit_eV": 5.32}, "structure": {"cell": {"a": 6.562, "b": 7.064, "c": 7.031, "alpha": 78.27, "beta": 80.32, "gamma": 69.72}, "sites": [["Cd", "1a", 0, 0, 0], ["Sn", "2i", 0.3437, 0.3284, 0.3815], ["O", "2i", 0.1855, 0.8295, 0.2629], ["O", "2i", 0.2208, 0.7404, 0.8233], ["O", "2i", 0.2242, 0.1859, 0.8744], ["H", "2i", 0.0933, 0.7938, 0.3803], ["H", "2i", 0.1297, 0.7149, 0.7399], ["H", "2i", 0.2578, 0.264, 0.9586], ["H", "2i", 0.2583, 0.6181, 0.9243], ["H", "2i", 0.2671, 0.9076, 0.2988], ["H", "2i", 0.3632, 0.0994, 0.8163], ["F", "2i", 0.0301, 0.3004, 0.4165], ["F", "2i", 0.2993, 0.4131, 0.0884], ["F", "2i", 0.4298, 0.0341, 0.3157]], "relaxed_in": "r²SCAN+rVV10", "starting_structure": "a calculated one from the Materials Project"}, "ground_state": {"method": "r²SCAN+rVV10", "program": "dft", "energy_above_hull_meV_per_atom": 0, "band_gap_eV": 4.47, "band_gap_with_spin_orbit_eV": 4.46, "magnetic_order": "none"}, "notes_on_the_results": {"notes": ["At their nearest, the two edges' k-points lie 0.28 Å⁻¹ apart."]}, "run_times": {"this_property": ["HSE06 single point with band energies, 2 runs (27 atoms): 10 s (18 k-points, bands at 2 k-points) and 26 s (3×3×3 k-mesh, bands at 10 k-points) on 16 vCPUs (AMD EPYC).", "HSE06+SOC single point with band energies (27 atoms, 18 k-points, bands at 2 k-points): 1.9 min on 16 vCPUs (AMD EPYC).", "Together these used 39 vCPU-minutes."]}}